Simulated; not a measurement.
{"series": "Splitting the dimer of MMe, in the gas", "what_changes": "the central atom, M", "about": "These values are gathered from the members' own records, and the series may have further members that aren't given here. A pair of members is compared in the methods that have both. The methods disagree on it if two put it in opposite orders, each by more than any stated margin, and it's otherwise too close to tell if one is within that margin. Signs are counted likewise. A percentage is null where the mean size is within the margin. Agreement between methods doesn't show that they're right.", "quantities": [{"quantity": "the reaction's enthalpy at 298 K, in kJ/mol", "methods_and_checks": ["Single points, in Gaussian bases, on PBE0-D3(BJ) structures, with shared vibrational and spin–orbit terms. CCSD(T) is in a triple-zeta basis, with MP2's correction to quadruple zeta. A member may never have been made. The check that follows covers only the members that are marked as within it. On 20 measured enthalpies of splitting dimers (halides of Li, Na, K, Al, Ga, In, Sn and Fe, and Al2Me6), ωB97M-V is off by a mean of 5 kJ/mol (3.1%), and passes the marks that were set beforehand."], "members": [{"member": "LiMe", "note": "It's within the check. The dimer is bridged by 2 Me.", "ωB97M-V": 180.0, "PBE0-D3(BJ)": 191.8, "r²SCAN-D4": 185.4, "ωB97M(2)": 181.9, "CCSD(T)": 186.0}, {"member": "CuMe", "note": "The dimer is bridged by 1 Me. ωB97M-V's reaction energy is 31 kJ/mol below CCSD(T)'s 138 (both electronic), so the main value is unsure.", "ωB97M-V": 103.7, "PBE0-D3(BJ)": 106.5, "r²SCAN-D4": 126.5, "ωB97M(2)": 128.1, "CCSD(T)": 135.0}, {"member": "AgMe", "note": "The dimer is bridged by 1 Me.", "ωB97M-V": 78.1, "PBE0-D3(BJ)": 74.1, "r²SCAN-D4": 85.6, "ωB97M(2)": 84.4, "CCSD(T)": 77.5}, {"member": "GaMe", "note": "It's within the check. The dimer is bridged by 1 Me.", "ωB97M-V": 21.5, "PBE0-D3(BJ)": 39.4, "r²SCAN-D4": 50.3, "ωB97M(2)": 25.1, "CCSD(T)": 25.4}, {"member": "InMe", "note": "It's within the check. The dimer is held by a bond between its centres, with no bridge.", "ωB97M-V": 24.2, "PBE0-D3(BJ)": 39.9, "r²SCAN-D4": 47.5, "ωB97M(2)": 26.4, "CCSD(T)": 26.7}], "agreement": {"margin": 4.0, "all methods": {"on_each_member's_sign": {"agree": 5, "disagree": 0}, "on_each_pair's_order": {"agree": 9, "disagree": 0, "too_close_to_tell": 1}}, "PBE0-D3(BJ) against ωB97M-V": {"on_each_member's_sign": {"agree": 5, "disagree": 0}, "on_each_pair's_order": {"agree": 9, "disagree": 0, "too_close_to_tell": 1}, "mean_difference": 8.84, "mean_absolute_difference_as_percent_of_the_mean_size": 12.8, "mean_absolute_difference_in_changes_between_members_as_percent_of_their_mean_size": 14.3}, "r²SCAN-D4 against ωB97M-V": {"on_each_member's_sign": {"agree": 5, "disagree": 0}, "on_each_pair's_order": {"agree": 9, "disagree": 0, "too_close_to_tell": 1}, "mean_difference": 17.6, "mean_absolute_difference_as_percent_of_the_mean_size": 21.5, "mean_absolute_difference_in_changes_between_members_as_percent_of_their_mean_size": 15.8}, "ωB97M(2) against ωB97M-V": {"on_each_member's_sign": {"agree": 5, "disagree": 0}, "on_each_pair's_order": {"agree": 9, "disagree": 0, "too_close_to_tell": 1}, "mean_difference": 7.68, "mean_absolute_difference_as_percent_of_the_mean_size": 9.4, "mean_absolute_difference_in_changes_between_members_as_percent_of_their_mean_size": 12.4}, "CCSD(T) against ωB97M-V": {"on_each_member's_sign": {"agree": 5, "disagree": 0}, "on_each_pair's_order": {"agree": 9, "disagree": 0, "too_close_to_tell": 1}, "mean_difference": 8.62, "mean_absolute_difference_as_percent_of_the_mean_size": 10.9, "mean_absolute_difference_in_changes_between_members_as_percent_of_their_mean_size": 17.0}}}]}